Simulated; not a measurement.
{"formula": "PbTe", "space_group": "Fm-3m", "property": "point defect", "of": {"defect": "La on Pb's site"}, "method": {"name": "r²SCAN+rVV10 supercell at one k-point, searched from several starting structures in PBEsol, corrected for its size, and set against HSE06's band edges", "program": "VASP 6.6.1, with our DFT code for the band edges and the permittivity, and pydefect 0.10.1 for the correction", "known_error": "Twenty donors' levels were 0.15 eV from measured ones on average, but the seven deeper than 0.1 eV were 0.4 off and the worst 1.4; formation energies were 0.5 eV off for Schottky and Frenkel pairs, nearly all in halides, and a like calculation of neutral oxygen vacancies was 0.8 eV off."}, "notes": ["Charges from +1 to −1 were calculated, in a supercell of 54 atoms whose images lie 13.8 Å apart. There, at one mean-value k-point, away from Γ, VASP relaxed nine defect structures with PBEsol, and then, with r²SCAN+rVV10, the best at each charge that the defect held. A relaxation stops, often at its first step in the second functional, once it is predicted to gain under 4 meV more in the first or 8 meV in the second, and that gain is counted. One that runs out of steps may have up to 50 meV left. The size correction (after Kumagai and Oba) uses a static permittivity of over 200.", "Only the nearest neighbours are listed, so longer bonds may be left out.", "The remaining notes are on the crystal's structure and ground state.", "The ground state's two gaps alone don't show whether spin–orbit coupling has inverted the bands.", "Without spin–orbit coupling, the gap in r²SCAN+rVV10 of a compound of Pb, Bi or Po can be far wider than the real one, as it is in PbTe and Bi₂Te₃.", "With spin–orbit coupling a gap in r²SCAN+rVV10 is usually too narrow, unless the bands are inverted, so it needn't be nearer the real one than the gap without."], "caution": "Some of these results are doubtful; see the notes after them.", "values": {"host_band_gap_eV": 1.15, "stable_charges": [1, 0], "transition_levels": [{"charges": "+1/0", "above_valence_band_eV": 1.15, "below_conduction_band_eV": 0.0, "kind": "shallow donor"}], "formation_energy_with_fermi_level_at_valence_band_top_eV": {"+1": -0.74, "0": 0.41}, "formation_energy_with_fermi_level_in_mid_gap_eV": -0.16, "growth_for_these_energies": {"favours_the_defect": "most", "chemical_potentials_from_elements_at_0_K_eV": {"La": -3.24, "Pb": 0.0}, "in_equilibrium_with": ["elemental Pb", "solid La₂Te₃ (structure by analogy)"]}}, "structure": {"cell": {"a": 6.491}, "sites": [["Pb", "4a", 0, 0, 0], ["Te", "4b", 0.5, 0.5, 0.5]], "relaxed_in": "r²SCAN+rVV10", "starting_structure": "a calculated one from the Materials Project"}, "ground_state": {"method": "r²SCAN+rVV10", "program": "our DFT code", "energy_above_hull_meV_per_atom": 0, "magnetic_order": "none"}, "notes_on_the_results": {"notes": ["Aligned by the mean electrostatic potential, HSE06's valence-band top lies 0.13 eV below r²SCAN+rVV10's, and its conduction-band bottom 0.01 eV above r²SCAN+rVV10's, whose gap is 1.02 eV with the supercell's settings. These values leave out spin–orbit coupling, which narrows the ground state's gap by 0.93 eV. Unless it is said below, a deep level stays put while those edges move, so its depth changes by that edge's shift.", "The level (+1/0) is shallow: no deeper state of its electron was found by a search that began in PBEsol, and a hydrogen-like model with a calculated band mass of 0.18 free-electron masses binds it by under 0.01 eV.", "At a charge of +1, it has 6 Te at 3.22 Å, where Pb had 6 Te at 3.25 Å.", "Where La has a partly filled d or f shell, its levels are less sure, since r²SCAN misplaces such a shell. At a charge of −1 the extra electrons spread widely from each of the search's usual starting structures that settled in PBEsol, whose conduction band lies too low. So three distorted starting structures were relaxed again at a k-point where that band lies 0.48 eV higher. None gave a settled structure with those electrons localised in the gap. A DX centre isn't ruled out.", "With the Fermi level less than 0.74 eV above the valence-band top its energy is below zero, so it would form until it had pushed the Fermi level back.", "The remaining notes are on the crystal's structure and ground state.", "The crystal's relaxation moved far from the starting structure.", "The crystal's relaxation began in space group Pnma with 8 atoms in the primitive cell, and ended within 0.03 Å of the higher symmetry of space group Fm-3m."]}, "run_times": {"this_property": ["Our DFT code, r²SCAN single point, 2 runs (2 atoms): 3 s (8×8×8 k-mesh) and 6 s (5×5×5 k-mesh) on 4 vCPUs (Intel Xeon).", "Our DFT code, r²SCAN single point with band energies, 3 runs (2 atoms): from 3 s (5×5×5 k-mesh, bands at 47 k-points) to 6 s (5×5×5 k-mesh, bands at 13 k-points) on 4 vCPUs, summing to 13 s.", "Our DFT code, HSE06 single point with band energies (2 atoms, 6×6×6 k-mesh, bands at 1 k-point): 8 s on 16 vCPUs (AMD EPYC).", "Our DFT code, r²SCAN DFPT Γ-point phonons, permittivity and Born charges with their ground state (2 atoms, 7×7×7 k-mesh, 11×11×11 k-mesh for the density and further k-points of its own for the field's response): 46 s on 4 vCPUs (AMD EPYC).", "Our DFT code, r²SCAN DFPT Γ-point phonons with their ground state (2 atoms, 11×11×11 k-mesh): 12 s on 4 vCPUs (AMD EPYC).", "pydefect, finite-size charge corrections, 8 runs: 2 to 3 s each on 4 vCPUs (AMD EPYC), summing to 19 s.", "Its runs, timed or not, include those on the perfect crystal, and any on an element, but not those behind its hull of competing phases."]}}